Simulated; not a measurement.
{"formula": "LaBi2O4Se", "space_group": "P4/mmm", "property": "plasma frequency and Fermi velocity", "method": {"name": "r²SCAN", "program": "The DFT code and BoltzTraP2 26.3.1", "known_error": "In our tests on 28 metals, its plasma frequencies missed the measured ones by 13% in the median and were mostly too high, most of all in the magnets Fe and FeSn, at 1.7 and 2.6 times the measured."}, "notes": ["BoltzTraP2 interpolated the bands from 355 irreducible k-points. The sums over the Fermi surface are at 300 K, without spin–orbit coupling. The plasma frequency is Drude's, unscreened. All electrons are taken to have one mean free path λ, which isn't calculated. Correlations that make electrons heavier are left out.", "These are the figures of the magnetic order that is given, and can change much with that order.", "The remaining notes are on the crystal's structure and ground state.", "Without a U, r²SCAN can turn an insulating oxide or halide with moments into a metal.", "r²SCAN can give a metal moments that are too large, or that the real one lacks, and can choose the wrong order."], "caution": "The crystal's structure or ground state is in some doubt; see the notes after the results.", "values": {"plasma_frequency_eV": 2.02, "rms_fermi_velocity_1e5_m_per_s": 3.96, "resistivity_times_mean_free_path_1e-16_ohm_m2": 52.8, "lowest_plasma_frequency_eV": 0.85, "highest_plasma_frequency_eV": 2.41, "resistivity_times_mean_free_path_along_best_axis_1e-16_ohm_m2": 39.1, "resistivity_times_mean_free_path_along_worst_axis_1e-16_ohm_m2": 179, "spin_polarisation_of_current_percent": -100}, "structure": {"cell": {"a": 3.936, "c": 9.496}, "sites": [["La", "1a", 0, 0, 0], ["Bi", "2h", 0.5, 0.5, 0.2751], ["O", "4i", 0, 0.5, 0.1607], ["Se", "1b", 0, 0, 0.5]], "relaxed_in": "r²SCAN", "starting_structure": "a calculated one from the Alexandria database"}, "ground_state": {"method": "r²SCAN", "program": "dft", "energy_above_hull_meV_per_atom": 80, "magnetic_order": "ferromagnetic", "kind_of_order_is_decided_in_this_method": false}, "notes_on_the_results": {"notes": ["The plasma frequency is 2.41 eV in the ab plane and 0.85 along c, with a root mean square of 2.02.", "The resistivity times λ is 39.1 × 10⁻¹⁶ Ω m² in the ab plane and 179 along c, with a harmonic mean of 52.8.", "The mean plasma frequency is 0.04 eV for the majority spin and 2.02 eV for the minority spin, which add in squares. In these sums the two spins have 0.00 and 0.18 states per eV and atom. With one relaxation time, the current's spin polarisation is 100%, in favour of the minority spin.", "The remaining notes are on the crystal's structure and ground state.", "The magnetic order is undecided, since the lowest states are too close to rank with confidence."]}, "run_times": {"this_property": ["r²SCAN single point with band energies, 5 runs (8 atoms, 648 k-points, spin-polarised): from 11 s (bands at 60 k-points) to 19 s (bands at 320 k-points) on 16 vCPUs, summing to 78 s.", "BoltzTraP2, band interpolation and Boltzmann transport, 3 runs (8 atoms): from 3 s (5 bands, 60 irreducible k-points) to 5 s (6 bands, 355 irreducible k-points) on 4 vCPUs (AMD EPYC), summing to 12 s.", "Together these used 22 vCPU-minutes."]}}